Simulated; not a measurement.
{"formula": "RuBi4Br2", "space_group": "C2/m", "property": "relaxed structure and formation energy", "method": {"name": "r²SCAN+rVV10", "program": "dft", "known_error": "On layered crystals in our tests, it missed measured formation enthalpies by 0.08 eV per atom and volumes by 1.9% on average. Its competing phases and elements may have used one too. Put on one zero, their energies agreed within 0.13 meV per atom in nine of ten, but about one magnetic run in fifty ended in another state."}, "notes": ["The values with spin–orbit coupling rest on a further run, with no atom moved. All the others leave it out. In our tests on four compounds of Pb, formation energies lay 0.12 eV per atom below measured enthalpies on average without the coupling, and 0.03 below with it.", "The hull is built from a list of measured and predicted phases of these elements, in the same method. Most of those were relaxed by a learned potential and then loosely by DFT, which in a few left the potential's cell as it was.", "In our tests the cohesive energies of 22 transition metals missed by 0.4 eV per atom on average, and a compound carries its elements' errors in proportion.", "Without spin–orbit coupling, which lowers free atoms of Tl, Pb, Bi and Po, the cohesive energy is too high.", "A label such as Bi1 counts that element's sites, in the structure's order.", "The formation energy is relative to hcp Ru, rhombohedral Bi and solid Br₂.", "Its two gaps alone don't show whether spin–orbit coupling has inverted the bands.", "Without spin–orbit coupling, the gap in r²SCAN+rVV10 of a compound of Pb, Bi or Po can be far wider than the real one, as it is in PbTe and Bi₂Te₃."], "caution": "Some of these results are doubtful; see the notes after them.", "values": {"formation_energy_eV_per_atom": -0.329, "energy_above_hull_meV_per_atom": 0, "cohesive_energy_eV_per_atom": 3.16, "band_gap_eV": 0.57, "gap_is_direct": false, "least_direct_gap_eV": 0.58, "density_g_per_cm3": 8.28, "volume_Å3_per_atom": 31.42, "magnetic_order": "none", "formation_energy_with_spin_orbit_eV_per_atom": -0.286, "band_gap_with_spin_orbit_eV": 0.62, "least_direct_gap_with_spin_orbit_eV": 0.67, "dimensions_of_bonding": 2, "is_polar": false, "nearest_neighbours_Å": {"Ru–Bi": 2.76, "Bi–Br": 2.96}, "neighbours": {"Ru": "8 Bi at 2.76 to 2.91 Å and 1 Ru at 2.83 Å", "Bi1 and Bi2": "2 Ru at 2.76 to 2.77 Å, 2 Br at 2.96 to 3.05 Å and 2 Bi at 3.36 to 3.37 Å", "Bi3": "2 Ru at 2.89 Å, 2 Bi at 3.01 and 3.02 Å and 1 Br at 3.39 Å [1 more Br at 3.59 Å]", "Bi4": "2 Ru at 2.91 Å and 2 Bi at 3.01 and 3.02 Å", "Br1": "3 Bi (1 at 2.96, 1 at 2.98 and 1 at 3.39 Å, the nearest two 69° apart)", "Br2": "2 Bi at 2.99 and 3.05 Å (68° apart)"}, "lowest_mixture_of_other_formulas": [{"formula": "Bi", "share_of_atoms": 0.476}, {"formula": "BiBr3", "space_group": "C2/m", "share_of_atoms": 0.381, "formation_energy_eV_per_atom": -0.814, "structure_is_from": "the Materials Project"}, {"formula": "Ru", "share_of_atoms": 0.143}], "energy_above_that_mixture_meV_per_atom": -19}, "structure": {"cell": {"a": 15.911, "b": 6.766, "c": 10.589, "beta": 129.49}, "sites": [["Ru", "4g", 0, 0.2092, 0], ["Bi", "4i", 0.0874, 0, 0.2843], ["Bi", "4i", 0.1723, 0, 0.0632], ["Bi", "4i", 0.3366, 0, 0.7788], ["Bi", "4i", 0.444, 0, 0.1377], ["Br", "4i", 0.1035, 0, 0.7274], ["Br", "4i", 0.3252, 0, 0.4288]], "relaxed_in": "r²SCAN+rVV10", "before_relaxation": {"source": "a calculated one from the Materials Project", "space_group": "C2/m", "cell": {"a": 16.428, "b": 6.842, "c": 11.1, "beta": 131.01}, "sites": [["Ru", "4g", 0, 0.2088, 0], ["Bi", "4i", 0.0824, 0, 0.2737], ["Bi", "4i", 0.1728, 0, 0.0752], ["Bi", "4i", 0.3374, 0, 0.7805], ["Bi", "4i", 0.445, 0, 0.1286], ["Br", "4i", 0.1113, 0, 0.7539], ["Br", "4i", 0.318, 0, 0.433]]}}, "notes_on_the_results": {"notes": ["DFT reaches this structure both by itself and after a learned potential has taken the relaxation's first steps. No distortion of lower symmetry was looked for, except any that an order of spins or orbitals brings, so the crystal may be unstable against one.", "With a gap as narrow as this crystal's, r²SCAN+rVV10 can put the wrong valley lowest, as it does in Ge.", "The strongest bonds, judged by their lengths, form layers, and the shortest contact between those is Bi–Br at 3.59 Å.", "Another structure of this formula, one built by analogy with a form of RuBi₄I₂, in space group I4/m, lies 1 meV per atom above the crystal, which counts as a tie, and has nearly the same volume.", "No moments survive from a start with parallel spins.", "The band gap is indirect, from the zone-boundary point k = (1, 0, 0) to the zone-boundary point k = (1, 0, −0.5). The least direct gap lies at the zone-boundary point k = (1, 0, −0.5). Here k is in the reciprocal axes of the conventional cell."]}, "run_times": {"relaxation_and_ground_state": ["r²SCAN+rVV10 single point, 3 runs (14 atoms): from 16 s (30 k-points) to 32 s (24 k-points, spin-polarised) on 4 vCPUs (AMD EPYC), summing to 73 s.", "r²SCAN+rVV10 single point, 2 runs (14 atoms, 128 k-points): 11 to 13 s each on 16 vCPUs (AMD EPYC).", "r²SCAN+rVV10 relaxation, 4 runs (14 atoms): from 9 s (24 k-points, 6 steps) to 19 s (45 k-points, 10 steps) on 16 vCPUs (AMD EPYC), summing to 50 s.", "r²SCAN+rVV10 single point with band energies, 2 runs (14 atoms, 60 k-points): 9 s (bands at 23 k-points) and 20 s (bands at 102 k-points) on 16 vCPUs (AMD EPYC).", "r²SCAN+rVV10+SOC single point with band energies, 2 runs (14 atoms, 30 k-points): 20 s (bands at 11 k-points) and 26 s (with a search for the band edges over many further k-points) on 16 vCPUs (AMD EPYC).", "Together these used 45 vCPU-minutes."]}}